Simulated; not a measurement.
{"property": "binding energies and charge levels of a defect pair", "host": "quartz-type GeO₂", "formula": "GeO2", "space_group": "P3_121", "defect": "Hf on a site of Ge next to an interstitial H", "symbol": "Hf_Ge–H_i", "method": "The defects' values and the gaps are calculated by DFT, and not measured. The main ones are the hybrid HSE06's, with PBE0's and r²SCAN's beside them where those were obtained. The program is the DFT code, a plane-wave PAW code, at 420 eV, with one mean-value k-point in each supercell. In every functional the cell is held at r²SCAN's lattice, and the host's sites and the distances between them are r²SCAN's. At each charge r²SCAN relaxed many starts in the small cell (sites, bonds made or broken, spins and random moves), and the best of those in the main cell. HSE06 then relaxed the best few at the charges that might be stable, with further starts where a carrier might settle on one atom. PBE0, whose gap is wider, relaxed HSE06's lowest states again. Charged cells have Kumagai and Oba's correction (Phys. Rev. B 89, 195205), by our own code, with the static permittivity. Band edges are the perfect crystal's in the same functional, a hybrid's from a coarse mesh plus r²SCAN's change to a fine one, and they aren't shifted to the measured gap. As a check of the size, r²SCAN's lowest structures were relaxed again in the large cell. There is no spin–orbit coupling, dispersion term or vibrational energy. Each run's spin is collinear and fixed. Open shells with no net spin were tried only on dangling bonds in a covalent crystal, or where some moments had turned over by themselves. Holes on separate anions were mostly tried only with parallel spins, so their net spin is undecided.", "known_error": "Against 60 measured levels of pairs, most of them in Si and none a deep one in an oxide, this method's HSE06 missed by 0.09 eV on average and by at most 0.42, so close levels or spins may be in the wrong order, and 14 of the 60 came out metastable or at or beyond a band's edge. Against 18 measured binding energies HSE06 missed by 0.21 eV on average and by at most 0.74, nearly always binding too strongly. Other functionals' values weren't checked against measurements. Levels in wide-gap oxides and nitrides are probably less sure, since they move with the share of exact exchange. The large cell moved about 95% of r²SCAN's levels and bindings by 0.09 eV or less, though it tends to move a layered host's further. Searching 61 defects again, with three times the random moves, found a lower state in HSE06 for 5 of them, by 0.2 to 0.5 eV, and at 7 of 183 stable charges.", "definitions": "The two parts are nearest neighbours of their kinds of site, and an interstitial lies beside its partner or on an atom beside it. A binding energy is the separate parts' energy less the pair's, so it's positive where they attract. At a fixed charge the parts share it in the cheapest way that their counted states allow, which may leave a hole (h⁺) or an electron (e⁻) to the crystal. At a given Fermi level each has its own stable charge, and electrons come and go at that level. A neutral defect is the lowest of its neutral state and its charged ones with their carriers given to the crystal, at the band's edge or self-trapped. Each charge has the lowest sites, shape and spin that were found for it, so a level may join states on unlike sites. Levels are thermodynamic. Stable charges, structures and unlabelled values are HSE06's. A level at or just beyond an edge is of a localised state, and may lie inside the real gap, above all where HSE06's is too narrow. Another functional's values are for the same charges, from its own valence band, and may lie outside its own gap. They're left out where no such state was obtained in it, or its lowest isn't counted. A state isn't counted if a carrier has over 30% of its weight spread on the far half of the atoms, so shallow, hydrogen-like levels are missing, and such a donor or acceptor shows as charged across the gap. Nor is one in which the host breaks down at an extreme charge, by joining its anions with more holes than the parts bring or by further atoms leaving their sites, though most that have a milder charge's shape do count, as do most pairs with v_O at +2. Such states weren't searched in full. A state's energy is its cell's less the perfect cell's, with its electrons exchanged at the valence band's top and no reservoir for its atoms. Its nearest atoms are in Å from its middle. An atom's moment is the spin in its share of the cell, which can be a neighbour's dangling bond's. A small v is a vacancy.", "notes_with_values_in_HSE06_unless_they_name_another_method": ["Some of these results are doubtful; see the notes after them."], "band_gap_eV": {"HSE06": 5.47, "PBE0": 6.21, "r2SCAN": 4.22}, "binding_energies": {"at_fixed_charge": [{"reaction": "Hf_Ge(0) + H_i(+1) → Hf_Ge–H_i(+1)", "binding_eV": {"HSE06": 0.26, "PBE0": 0.26, "r2SCAN": 0.25, "r2SCAN_in_the_large_cell": 0.24}}, {"reaction": "Hf_Ge(0) + H_i(-1) → Hf_Ge–H_i(-1)", "binding_eV": {"HSE06": 0.6, "PBE0": 0.6, "r2SCAN": 0.58, "r2SCAN_in_the_large_cell": 0.54}}], "by_fermi_level_in_HSE06": [{"fermi_level": "the host's own trapped hole's", "reaction": "Hf_Ge(+1) + H_i(+1) + e⁻ → Hf_Ge–H_i(+1)", "binding_eV": {"HSE06": 0.09}}, {"fermi_level": "mid-gap", "reaction": "Hf_Ge(0) + H_i(+1) → Hf_Ge–H_i(+1)", "binding_eV": {"HSE06": 0.26}}, {"fermi_level": "the conduction band's bottom", "reaction": "Hf_Ge(0) + H_i(-1) → Hf_Ge–H_i(-1)", "binding_eV": {"HSE06": 0.6}}], "between_neutral_defects_in_HSE06": {"binding_eV": {"HSE06": 0.05}, "with_their_carriers_in_the_crystal": []}}, "stable_charges_in_HSE06": [1, -1], "charge_transition_levels": [{"transition": "(+1/-1)", "above_valence_band_eV": {"HSE06": 4.62, "PBE0": 5.02, "r2SCAN": 3.67, "r2SCAN_in_the_large_cell": 3.69}, "below_conduction_band_in_HSE06_eV": 0.84}], "levels_of_metastable_charges_between": [{"transition": "(+1/0)", "above_valence_band_eV": {"HSE06": 5.37, "r2SCAN": 4.35}, "below_conduction_band_in_HSE06_eV": 0.1}, {"transition": "(0/-1)", "above_valence_band_eV": {"HSE06": 3.88, "r2SCAN": 2.99}, "below_conduction_band_in_HSE06_eV": 1.59}], "parts_alone": {"Hf_Ge": {"stable_charges_in_HSE06": [1, 0], "charge_transition_levels": [{"transition": "(+1/0)", "above_valence_band_eV": {"HSE06": 0.19, "PBE0": 0.59}, "below_conduction_band_in_HSE06_eV": 5.27}]}, "H_i": {"stable_charges_in_HSE06": [1, -1], "charge_transition_levels": [{"transition": "(+1/-1)", "above_valence_band_eV": {"HSE06": 4.79, "PBE0": 5.19, "r2SCAN": 3.84, "r2SCAN_in_the_large_cell": 3.84}, "below_conduction_band_in_HSE06_eV": 0.68}], "levels_of_metastable_charges_between": [{"transition": "(+1/0)", "above_valence_band_eV": {"HSE06": 5.16, "PBE0": 5.56, "r2SCAN": 4.15, "r2SCAN_in_the_large_cell": 4.14}, "below_conduction_band_in_HSE06_eV": 0.31}, {"transition": "(0/-1)", "above_valence_band_eV": {"HSE06": 4.42, "PBE0": 4.82, "r2SCAN": 3.52, "r2SCAN_in_the_large_cell": 3.53}, "below_conduction_band_in_HSE06_eV": 1.04}]}}, "states": [{"method": "HSE06", "charge": 1, "stable_for_fermi_levels_eV": [0.0, 4.62], "net_spin_μB": 0, "structure": "One Hf lies on a 4-fold site of Ge, with 4 O at 1.90 to 2.09 Å. One H lies between the sites, with 1 O at 1.01 Å. Those two atoms are 2.78 Å apart.", "energy_eV": {"HSE06": -11449.851}, "of_which_Kumagai_Oba_correction_eV": 0.442, "nearest_atoms": ["Hf 0.28 0.39 1.30", "H -0.28 -0.39 -1.30", "O -0.72 -0.26 -0.41", "O 0.27 -0.73 -2.79", "O 2.06 0.58 0.65", "O -0.37 2.03 2.01", "O 0.16 -0.90 2.71", "Ge -2.51 -0.06 -0.72"], "next_state_found": {"method": "HSE06", "higher_by_eV": {"HSE06": 0.06}, "net_spin_μB": 0, "structure": "One Hf lies on a 4-fold site of Ge, with 4 O at 1.90 to 2.09 Å. One H lies between the sites, with 1 O at 0.99 Å. Those two atoms are 2.64 Å apart."}}, {"method": "HSE06", "charge": 0, "stable_for_fermi_levels_eV": null, "net_spin_μB": 1, "structure": "One Hf lies on a 4-fold site of Ge, with 4 O at 1.91 to 2.03 Å. One H lies between the sites, with 1 O at 0.98 Å. Those two atoms are 2.64 Å apart. Its largest moments, in μB, are 0.43 on Ge and 0.16 on O.", "energy_eV": {"HSE06": -11444.485}, "of_which_Kumagai_Oba_correction_eV": 0}, {"method": "HSE06", "charge": -1, "stable_for_fermi_levels_eV": [4.62, 5.47], "net_spin_μB": 0, "structure": "One O lies between the sites, with 1 H at 0.97 Å, 1 Ge at 1.93 Å and 1 Hf at 2.21 Å. One H lies between the sites, with 1 O at 0.97 Å. One Hf lies on a 4-fold site of Ge, with 5 O at 1.94 to 2.21 Å. A 2-fold site of O is empty, 1.42 Å from the O, 1.93 Å from the H and 3.30 Å from the Hf. Of the host's other atoms, these have drawn together: Ge–Ge from 3.16 to 2.52 Å.", "energy_eV": {"HSE06": -11440.605}, "of_which_Kumagai_Oba_correction_eV": 0.077, "nearest_atoms": ["O -0.32 0.04 0.04", "H -0.47 -0.70 0.64", "Hf 1.13 -0.56 -1.52", "Ge -1.67 1.36 0.44", "Ge 0.19 2.00 2.01", "O -0.42 -2.31 1.61", "O 0.26 0.95 -2.39", "O 2.49 -0.12 -0.20", "O 0.36 -2.33 -1.11", "O 2.36 -0.97 -3.02"], "next_state_found": {"method": "HSE06", "higher_by_eV": {"HSE06": 0.03}, "net_spin_μB": 0, "structure": "One O lies between the sites, with 1 H at 0.97 Å, 1 Ge at 2.00 Å and 1 Hf at 2.21 Å. One Hf lies on a 4-fold site of Ge, with 5 O at 1.95 to 2.21 Å. One H lies between the sites, with 1 O at 0.97 Å. A 2-fold site of O is empty, 1.45 Å from the O, 3.19 Å from the Hf and 1.95 Å from the H. Of the host's other atoms, these have drawn together: Ge–Ge from 3.16 to 2.49 Å."}}, {"method": "HSE06", "charge": -2, "stable_for_fermi_levels_eV": null, "net_spin_μB": 1, "structure": "One O lies between the sites, with 1 H at 0.96 Å, 1 Hf at 2.07 Å, 3 Ge at 2.39 to 2.99 Å and 7 O at 2.57 to 2.99 Å. One Hf lies 0.30 Å from a 4-fold site of Ge, with 5 O at 1.97 to 2.07 Å. One H lies between the sites, with 1 O at 0.96 Å. A 2-fold site of O is empty, 1.63 Å from the O, 3.16 Å from the Hf and 1.77 Å from the H. Its largest moments, in μB, are 0.29 on Ge and 0.23 on Ge.", "energy_eV": {"HSE06": -11433.739}, "of_which_Kumagai_Oba_correction_eV": 0.654}], "search": {"charges_tried": [-3, -2, -1, 0, 1], "r2SCAN_relaxations_in_the_small_cell": 368, "r2SCAN_relaxations_in_the_main_cell": 38, "HSE06_relaxations": 18}, "host_crystal": {"lattice": "relaxed in r²SCAN", "primitive_cell_Å": ["4.9865 0.0000 0.0000", "-2.4932 4.3184 0.0000", "0.0000 0.0000 5.6772"], "atoms_Å": ["Ge 2.2495 0.0000 1.8924", "Ge -1.1247 1.9481 3.7848", "Ge 1.3685 2.3703 0.0000", "O -1.2737 3.0090 2.4028", "O 0.5242 1.7109 4.2952", "O 0.7495 3.9169 0.5104", "O 3.2427 0.4015 3.2744", "O 1.2196 1.3094 1.3820", "O 3.0174 2.6075 5.1668"], "static_permittivity_in_r2SCAN_xx_yy_zz": [5.9, 5.9, 6.0], "supercells": {"small": {"atoms": 72, "nearest_image_Å": 10.3}, "main": {"atoms": 126, "nearest_image_Å": 12.4, "matrix": [[0, 1, -2], [2, -1, 0], [-3, -2, 0]], "k_point": [0.23, 0.353, -0.208]}, "large": {"atoms": 270, "nearest_image_Å": 16}}}, "notes_on_the_results": {"notes_with_values_in_HSE06_unless_they_name_another_method": ["Hf_Ge–H_i(-1) has more of the host's atoms off their sites than at +1, so its further carriers may be held by the rearranged host as much as by the defect.", "H_i(-1) has more of the host's atoms off their sites than at +1, so its further carriers may be held by the rearranged host as much as by the defect.", "In HSE06 the host traps a hole by itself, 0.03 eV from the band's edge, so a further one that a defect holds no more than 0.05 eV deeper isn't counted."]}, "run_times": ["search of many r²SCAN relaxations, four at a time, in the small cell, 8 runs (72 to 73 atoms): 873 to 1,957 s each on 16 vCPUs (AMD EPYC).", "r²SCAN relaxation, in the main cell, 39 runs: 32 to 256 s each on 8 vCPUs (AMD EPYC).", "HSE06 band edges, in the primitive cell (9 atoms): 16 s on 32 vCPUs (AMD EPYC).", "r²SCAN band edges, in the primitive cell, 2 runs (9 atoms): 5 to 15 s each on 32 vCPUs (AMD EPYC).", "HSE06 relaxation, in the main cell, 19 runs: 5 to 14 s each on one H100.", "r²SCAN relaxation, in the large cell, 3 runs: 4 to 7 s each on one H100.", "PBE0 relaxation, in the main cell, 2 runs: 5 to 6 s each on one H100.", "PBE0 band edges, in the primitive cell (9 atoms): 15 s on 32 vCPUs (AMD EPYC).", "PBE0 relaxation, in the main cell: 116 s on 16 vCPUs (AMD EPYC)."]}